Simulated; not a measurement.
{"formula": "KI", "space_group": "Fm-3m", "property": "the optical frequencies, with the atoms that move in each", "method": {"name": "lattice dynamics at Γ, starting from the crystal as relaxed in BLYP", "program": "our DFT code", "run_in": "BLYP", "as_run": ["Our DFT code calculated the vibrations at Γ by perturbation theory in BLYP, for the relaxed crystal."], "in_general": "The harmonic frequencies at the zone centre of the primitive cell are calculated in the ground state's own method and magnetic order, for a metal or an insulator. They leave out the longitudinal shift, anharmonicity and the rest of the zone, so they can't show that a crystal is stable. Against 15 or more crystals' measurements, r²SCAN's and HSE06's highest frequency was typically 2 or 3% off, more if soft. Our DFT code gives the force constants, or VASP the forces on displaced atoms, from which our own scripts take them. The scripts impose the crystal's symmetry and the acoustic sum rule, and find the modes."}, "notes": ["Our DFT code calculated the vibrations at Γ by perturbation theory in BLYP, for the relaxed crystal."], "structure": {"cell": {"a": 7.331}, "sites": [["K", "4a", 0, 0, 0], ["I", "4b", 0.5, 0.5, 0.5]], "relaxed_in": "BLYP", "starting_structure": "a measured one from the Crystallography Open Database"}, "values": {"lowest_optical_vibration_at_Γ_in_cm⁻¹": 77, "highest_vibration_at_Γ_without_the_longitudinal_shift_in_cm⁻¹": 77}, "notes_on_the_results": {"notes": ["Optical vibrations at Γ in cm⁻¹: 77 (×3). Its kinetic energy is 76% K and 24% I. In a polar crystal these are the transverse frequencies.", "Each element's frequency in cm⁻¹, if one of its atoms moved in every primitive cell, all in step, with the other atoms held, as a root mean square over sites and directions: K 68 and I 38. The root mean square of all the frequencies at Γ, with the three acoustic ones as zero, is 55 cm⁻¹."]}, "run_times": {"this_calculation": ["Our DFT code, BLYP DFPT Γ-point phonons with their ground state (2 atoms, 5×5×5 k-mesh): 14 s on 4 vCPUs (Intel Xeon)."]}}